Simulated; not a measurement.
{"formula": "Ca2YAgTe4", "space_group": "P2/m", "property": "refractive index and optical absorption", "method": {"name": "r²SCAN with spin–orbit coupling, by independent particles, with the shift that would give HSE06's gap without the coupling, and without excitons, local fields or phonons", "program": "dft", "known_error": "In our tests it missed 15 measured gaps of compounds of Tl, Pb or Bi by 0.4 eV on average, mostly too low, and eight refractive indices were 4% too high."}, "notes": ["Each transition is smeared by 0.1 eV, which limits how well an onset is placed.", "The onsets share the error of HSE06's gap. In our tests on 80 compounds of Cu or Ag, HSE06 missed the measured gap by 0.35 eV on average, and was usually too narrow.", "The remaining notes are on the crystal's structure and ground state.", "r²SCAN+rVV10 puts Cu's and Ag's filled d levels too high, so such a compound's gap is typically 0.6 to 1.1 eV too narrow, and can close."], "caution": "Some of these results are doubtful; see the notes after them.", "values": {"refractive_index_at_long_wavelengths": 2.75, "electronic_permittivity": 7.54, "refractive_index_at_589_nm": 3.12, "refractive_index_at_589_nm_by_polarisation": {"at 45° from a": 3.07, "along b": 3.1, "at 26° from c": 3.19}, "birefringence_at_long_wavelengths": 0.043, "birefringence_at_589_nm": 0.122, "abbe_number": null, "onset_of_direct_absorption_at_1_per_μm_eV": 2.22, "onset_above_band_gap_eV": 1.16, "onset_of_direct_absorption_at_10_per_μm_eV": 2.66, "direct_absorption_at_589_nm_per_μm": 0.66, "efficiency_of_an_ideal_solar_cell_0.5_μm_thick_by_direct_absorption_percent": 12.5}, "structure": {"cell": {"a": 7.625, "b": 4.421, "c": 7.646, "beta": 109.69}, "sites": [["Ag", "1a", 0, 0, 0], ["Ca", "1e", 0.5, 0.5, 0], ["Ca", "1g", 0.5, 0, 0.5], ["Y", "1f", 0, 0.5, 0.5], ["Te", "2m", 0.2437, 0, 0.7455], ["Te", "2n", 0.2371, 0.5, 0.2452]], "relaxed_in": "r²SCAN+rVV10", "starting_structure": "a calculated one from the Alexandria database"}, "ground_state": {"method": "r²SCAN+rVV10", "program": "dft", "energy_above_hull_meV_per_atom": 62, "magnetic_order": "none"}, "notes_on_the_results": {"notes": ["Every transition is moved up by 0.36 eV, which without the coupling would make the least direct gap 1.51 eV, as in HSE06. The coupling narrows r²SCAN's least direct gap by 0.23 eV, to 0.91 eV, which the shift makes 1.27 eV. It narrows r²SCAN's band gap by 0.07 eV, and the same change turns the 1.13 eV in HSE06 into 1.06 eV.", "Direct absorption that is under 1 per μm, but can still matter in a thick piece, begins at the least direct gap of 1.27 eV.", "Some polarisation reaches 1 per μm at 2.19 eV, and at 2.27 eV all of them do, a spread of 0.09 eV. The first polarisation lies along b and the last at 30° from a, 90° apart.", "Up to 8 eV, the mean ε₂, smoothed by 0.1 eV, has peaks of 9.3 at 3.8 eV and 11 at 5.9 eV.", "Light of 589 nm lies above the direct gap, so the index there is the real part of a complex one, which we haven't tested and which can change fast with the wavelength. The mean index rises by 0.4997 from 656 to 486 nm, for an Abbe number of 4.3, which doesn't count, since the crystal absorbs at or near those wavelengths.", "Sunlight (AM1.5G) offers 45.1 mA/cm² above the band gap of 1.06 eV, of which a film 500 nm thick on a mirror, with no reflection at its front, absorbs 18.2 by direct transitions. With only the radiative loss of a perfect absorber with that gap, a film's efficiency would be 12.5%.", "Without the coupling, by the same functional and shift, absorption would reach 1 per μm at 2.26 eV, which is 1.13 eV above its band gap of 1.13 eV; the spread between polarisations would be 0.30 eV; at 589 nm the absorption would be 0.56 per μm and the index 3.09; a film's efficiency would be 11.1%."]}, "run_times": {"this_property": ["r²SCAN single point, 2 runs (8 atoms): 7 s (36 k-points) and 13 s (144 k-points) on 4 vCPUs (AMD EPYC).", "r²SCAN single point with band energies (8 atoms, 96 k-points, bands at 135 k-points): 16 s on 16 vCPUs (AMD EPYC).", "r²SCAN single point with band energies, 2 runs (8 atoms, 96 k-points): 13 s (bands at 11 k-points) and 14 s (bands at 27 k-points) on 4 vCPUs (AMD EPYC).", "HSE06 single point with band energies (8 atoms, 54 k-points, bands at 6 k-points): 19 s on 16 vCPUs (AMD EPYC).", "HSE06 single point (8 atoms, 54 k-points): 18 s on 16 vCPUs (AMD EPYC).", "r²SCAN+SOC single point with band energies (8 atoms, 54 k-points, with a search for the band edges over many further k-points): 13 s on 16 vCPUs (AMD EPYC).", "r²SCAN+SOC single point with independent-particle optics (8 atoms, 180 k-points, 1,440-point k-mesh for the optics, 230 bands): 8.0 min on 16 vCPUs (AMD EPYC).", "r²SCAN single point with independent-particle optics (8 atoms, 180 k-points, 1,440-point k-mesh for the optics, 115 bands): 61 s on 16 vCPUs (AMD EPYC).", "r²SCAN single point with independent-particle optics (8 atoms, 128 k-points, 115 bands, k·p interpolation between the k-points): 83 s on 4 vCPUs (AMD EPYC).", "Together these used 2.8 vCPU-hours."]}}